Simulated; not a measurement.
{"formula": "CuZnGaSe3", "space_group": "Cm", "property": "refractive index and optical absorption", "method": {"name": "r²SCAN by independent particles, moved to HSE06's gap, without excitons, local fields, phonons or spin–orbit coupling", "program": "dft", "known_error": "In our tests on 54 crystals with direct gaps over 1.2 eV, it missed the refractive index measured below the gap by 3% on average, while Abbe numbers were about a quarter too high, and absorption near the edge was often only half the measured."}, "notes": ["The onsets share the error of HSE06's gap. In our tests on 80 compounds of Cu or Ag, HSE06 missed the measured gap by 0.35 eV on average, and was usually too narrow.", "The remaining notes are on the crystal's structure and ground state.", "r²SCAN puts Cu's and Ag's filled d levels too high, so such a compound's gap is typically 0.6 to 1.1 eV too narrow, and can close."], "caution": "Some of these results are doubtful; see the notes after them.", "values": {"refractive_index_at_long_wavelengths": 2.73, "electronic_permittivity": 7.44, "refractive_index_at_589_nm": 2.96, "refractive_index_at_589_nm_by_polarisation": {"along b": 2.82, "at 53° from a": 3.0, "at 28° from c": 3.06}, "birefringence_at_long_wavelengths": 0.058, "birefringence_at_589_nm": 0.246, "abbe_number": null, "onset_of_direct_absorption_at_1_per_μm_eV": 1.31, "onset_above_band_gap_eV": 0.12, "onset_of_direct_absorption_at_10_per_μm_eV": 2.55, "direct_absorption_at_589_nm_per_μm": 7.0, "efficiency_of_an_ideal_solar_cell_0.5_μm_thick_by_direct_absorption_percent": 28.8}, "structure": {"cell": {"a": 13.153, "b": 3.971, "c": 5.63, "beta": 115.33}, "sites": [["Cu", "2a", 0, 0, 0], ["Zn", "2a", 0.3359, 0, 0.3425], ["Ga", "2a", 0.6635, 0, 0.6841], ["Se", "2a", 0.1636, 0, 0.4214], ["Se", "2a", 0.4996, 0, 0.7633], ["Se", "2a", 0.8347, 0, 0.086]], "relaxed_in": "r²SCAN", "starting_structure": "a calculated one from the Materials Project"}, "ground_state": {"method": "r²SCAN", "program": "dft", "energy_above_hull_meV_per_atom": 15, "magnetic_order": "none"}, "notes_on_the_results": {"notes": ["Every transition is moved up by 0.76 eV, which makes the least direct gap 1.20 eV, as in HSE06. That is also its band gap.", "The transition across r²SCAN's least direct gap, at Γ, is allowed: its Kane energy 2|p|²/m is 1.3 eV, as a mean over polarisations.", "Some polarisation reaches 1 per μm at 1.21 eV, and at 1.58 eV all of them do, a spread of 0.37 eV.", "Up to 8 eV, the mean ε₂, smoothed, has peaks of 9.0 at 5.5 eV and 11 at 7.0 eV.", "Light of 589 nm lies above the direct gap, so the index there is the real part of a complex one, which we haven't tested and which can change fast with the wavelength. The mean index rises by 0.0547 from 656 to 486 nm, for an Abbe number of 35.8, which doesn't count, since the crystal absorbs at or near those wavelengths.", "Sunlight (AM1.5G) offers 40.2 mA/cm² above the band gap of 1.20 eV, of which a film 500 nm thick on a mirror, with no reflection at its front, absorbs 34.9. With only the radiative loss of a perfect absorber with that gap, a film's efficiency would be 28.8%. That is as uncertain as the absorption near the edge.", "The shift exceeds the gap that it corrects, so the strength of the absorption near the edge is uncertain."]}, "run_times": {"this_property": ["HSE06 single point with band energies (6 atoms, 135 k-points, bands at 3 k-points): 84 s on 16 vCPUs (AMD EPYC).", "r²SCAN single point with independent-particle optics, 2 runs (6 atoms, 243 k-points): 31 s (1 k-point for the optics, 9 empty bands) and 6.6 min (26 empty bands) on 4 vCPUs (AMD EPYC).", "Together these used 51 vCPU-minutes."]}}